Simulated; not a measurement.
{"formula": "Cr3Se4", "space_group": "C2/m", "property": "phonon-limited electrical resistivity", "method": {"name": "Harmonic phonons and their coupling to each spin's electrons by linear response in PBEsol, without spin–orbit coupling, and then the Boltzmann equation with the spins held in the ground state's order, whose result our own script scales to the converged plasma energies", "program": "dft", "known_error": "It leaves out magnons and disorder of the spins, and in our tests it gave 0.24 to 0.79 times the measured resistivities of seven magnets that are ordered at 300 K, and Fe's current a polarisation of 21%, against 77% measured in a film (arXiv:2412.20531)."}, "notes": ["The mesh of phonons stands for a supercell 11 Å wide.", "The resistivity that is given without an axis is the inverse of the conductivity's mean over directions, any mean free path is a mean too, and each plasma energy a root mean square.", "Magnons and disorder of the spins are left out. They add to the resistivity and mix the two spins' currents, the more so the nearer the ordering temperature is, which isn't calculated here.", "A magnet's phonons are interpolated plainly, with no correction from the mesh for the Fermi surface, which can put λ a fifth or more off.", "These numbers are for spins that are held in order, which can itself make directions differ. If the real crystal orders only below 300 K, or not at all, then at 300 K its current isn't polarised, and any disordered moments may scatter more than the phonons do.", "It's in PBEsol since we don't run r²SCAN's linear response on magnets.", "The remaining notes are on the crystal's structure and ground state.", "Without a U, r²SCAN can turn an insulating sulfide or selenide with moments into a metal, as r²SCAN did GaV₄S₈ in our tests, though most such metals had no gap in HSE06 either.", "r²SCAN can give a metal moments that are too large, or that the real one lacks, and can choose the wrong order.", "r²SCAN's large moments on Cr made several metals' volumes over 5% too large in our tests."], "caution": "Some of these results are doubtful; see the notes after them.", "structure": {"cell": {"a": 13.379, "b": 3.669, "c": 6.414, "beta": 117.13}, "sites": [["Cr", "2a", 0, 0, 0], ["Cr", "4i", 0.2615, 0, 0.2797], ["Se", "4i", 0.1243, 0, 0.4516], ["Se", "4i", 0.3657, 0, 0.022]], "relaxed_in": "r²SCAN", "starting_structure": "a calculated one from the Materials Project"}, "values": {"resistivity_300K_microohm_cm": 63, "principal_resistivity_300K_microohm_cm": [39, 71, 120], "current_weighted_mean_free_path_300K_nm": 5.3, "currents_spin_polarisation_towards_the_majority_percent": 6, "largest_size_of_that_polarisation_along_any_direction_percent": 76, "carriers_by_spin": {"majority": {"plasma_energy_eV": 1.8, "states_at_fermi_level_per_eV_per_atom": 0.2, "electron_phonon_coupling_lambda": 0.3, "transport_electron_phonon_coupling": 0.35}, "minority": {"plasma_energy_eV": 1.5, "states_at_fermi_level_per_eV_per_atom": 0.15, "electron_phonon_coupling_lambda": 0.26, "transport_electron_phonon_coupling": 0.28}}}, "measured": ["The measured Néel temperature is 82 K (quoted by Tajima et al., arXiv:2403.17408, 2024).", "Measured: resistivity 1100 μΩ cm (polycrystal, 300 K, van der Pauw)."], "ground_state": {"method": "r²SCAN", "program": "dft", "energy_above_hull_meV_per_atom": 0, "magnetic_order": "ferromagnetic"}, "notes_on_the_results": {"notes": ["The values aren't for the structure given, but for the one to which it relaxes again in PBEsol, where its volume is 7.1% smaller. The moments within its atoms' spheres are 12% below the ground state's, and its net moment is 9.48 μB per formula unit, against the ground state's 10.00.", "The current is shared between the spins by Ziman's formula, as if only phonons scattered, and no collision flipped a spin. Its polarisation is then +6% in the mean over directions, and runs from −14% to +76% with the direction.", "Any mean free path isn't scaled to the converged plasma energies, and its convergence wasn't checked. With an eighth of the points on the mesh for the Fermi surface, the resistivity differs by up to 5%. For a spin that carries much of the current, the density of states on the mesh for the Fermi surface is 5% above the converged one, so λ is probably about as much too high. The phonons' own mesh wasn't refined. At q = (0.5, 0.5, 0), q = (0.5, 0.5, −0.5), q = (1, 0, 0) and q = (1, 0, −0.5) in the reciprocal axes of the cell that is given, where a distortion would double the primitive cell, the phonons are merely interpolated, so an instability there could be missed."]}, "run_times": {"this_property": ["PBEsol single point (7 atoms, 72 k-points, spin-polarised): 8 s on 4 vCPUs (AMD EPYC).", "PBEsol single point (7 atoms, 768 k-points, spin-polarised): 19 s on 16 vCPUs (Intel Xeon).", "PBEsol relaxation (7 atoms, 288 k-points, spin-polarised, 6 steps): 14 s on 16 vCPUs (Intel Xeon).", "PBEsol DFPT electron–phonon coupling with its ground state and Boltzmann resistivity (7 atoms, 270 k-points, 10-point q-mesh, 5,120-point fine k- and q-mesh, spin-polarised): 86 min on 60 vCPUs (Intel Xeon).", "Together these used 86 vCPU-hours."]}}